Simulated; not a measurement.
{"formula": "RhSnS", "space_group": "P2_1/c", "property": "Seebeck coefficient against doping and temperature", "of": {"carriers": "holes"}, "method": {"name": "Boltzmann equation at a constant relaxation time, on r²SCAN's bands with spin–orbit coupling", "program": "The DFT code and BoltzTraP2 26.3.1", "known_error": "In our tests on 18 doped crystals with gaps under 1 eV in r²SCAN, it missed 76 measured coefficients by 24 μV/K in the median, and nine in ten by under 100."}, "notes": ["BoltzTraP2 interpolated the bands from 454 k-points that symmetry leaves distinct, and misses further points near the edges by about 1 meV.", "The undoped values hang on the gap, and the coefficient above all on the assumption that electrons and holes have the same relaxation time.", "Each mass is that of one parabolic band with as many holes and the same conductivity or Seebeck coefficient. Those are of the holes alone, and count the undoped crystal's own among them.", "The values without an axis are for grains of all orientations side by side. In so low a symmetry the axes are the conductivity's principal ones, which are found anew at each doping and temperature.", "While one sign of carrier conducts, the coefficient depends on how the relaxation time changes with energy, and not on its length. The second set of values has scattering in proportion to the density of states, which in doped crystals missed measurements by more, nearly always falling short, and sometimes had the wrong sign.", "The highest power factor is sought among the dopings of 10¹⁷ to 10²¹ per cm³ that give the coefficient the carriers' own sign, and leave the Fermi level within 0.5 eV of the gap.", "Doping only moves the Fermi level in the static crystal's bands, which is crude at 10²¹ per cm³. Phonon drag and polarons are left out, and whether the crystal can be so doped or so heated isn't calculated."], "caution": "Some of these results are doubtful; see the notes after them.", "values": {"net_doping_per_cm3": [1e+18, 1e+19, 1e+20, 1e+21], "seebeck_coefficient_microvolt_per_K": {"300 K": [468, 331, 153, 38], "600 K": [200, 244, 225, 77], "900 K": [137, 148, 200, 113]}, "seebeck_coefficient_with_scattering_by_density_of_states_microvolt_per_K": {"300 K": [443, 275, 108, -5], "600 K": [266, 265, 171, 14], "900 K": [190, 190, 175, 41]}, "seebeck_coefficient_by_axis_microvolt_per_K": {"best conducting": {"300 K": [466, 333, 155, 40], "600 K": [199, 244, 228, 82], "900 K": [142, 152, 204, 117]}, "second": {"300 K": [476, 329, 152, 32], "600 K": [236, 267, 221, 67], "900 K": [166, 174, 205, 102]}, "third": {"300 K": [458, 330, 152, 42], "600 K": [157, 214, 225, 83], "900 K": [98, 111, 186, 120]}}, "conductivity_over_relaxation_time_1e18_per_ohm_m_s": {"300 K": [0.068, 0.55, 5.5, 43], "600 K": [1.1, 1.3, 5.2, 39], "900 K": [4.2, 4.3, 6.4, 34]}, "conductivity_over_relaxation_time_by_axis_1e18_per_ohm_m_s": {"best conducting": {"300 K": [0.077, 0.63, 6.2, 51], "600 K": [1.3, 1.5, 6.0, 47], "900 K": [4.9, 5.1, 7.5, 41]}, "second": {"300 K": [0.074, 0.61, 6.0, 44], "600 K": [1.1, 1.3, 5.5, 39], "900 K": [4.1, 4.3, 6.5, 33]}, "third": {"300 K": [0.052, 0.42, 4.2, 34], "600 K": [0.89, 1.0, 4.0, 31], "900 K": [3.5, 3.6, 5.1, 27]}}, "undoped_seebeck_coefficient_microvolt_per_K": {"300 K": 342, "600 K": 194, "900 K": 136}, "undoped_seebeck_coefficient_with_scattering_by_density_of_states_microvolt_per_K": {"300 K": 456, "600 K": 266, "900 K": 190}, "undoped_seebeck_coefficient_by_axis_microvolt_per_K": {"best conducting": {"300 K": 321, "600 K": 192, "900 K": 140}, "second": {"300 K": 392, "600 K": 232, "900 K": 165}, "third": {"300 K": 308, "600 K": 150, "900 K": 96}}, "undoped_conductivity_over_relaxation_time_1e18_per_ohm_m_s": {"300 K": 0.032, "600 K": 1.1, "900 K": 4.2}, "undoped_conductivity_over_relaxation_time_by_axis_1e18_per_ohm_m_s": {"best conducting": {"300 K": 0.036, "600 K": 1.2, "900 K": 4.9}, "second": {"300 K": 0.033, "600 K": 1.1, "900 K": 4.1}, "third": {"300 K": 0.025, "600 K": 0.87, "900 K": 3.5}}, "undoped_carriers_of_each_sign_per_cm3": {"300 K": 4.6e+17, "600 K": 1.6e+19, "900 K": 7.3e+19}, "fermi_level_below_the_valence_band_top_eV": {"300 K": [-0.09, -0.03, 0.05, 0.24], "600 K": [-0.09, -0.08, 0.01, 0.22], "900 K": [-0.08, -0.08, -0.03, 0.19]}, "conductivity_mass_in_electron_masses": {"300 K": [0.51, 0.51, 0.52, 0.65], "600 K": [0.55, 0.55, 0.56, 0.73], "900 K": [0.65, 0.65, 0.66, 0.84]}, "seebeck_mass_in_electron_masses": {"300 K": [1.3, 1.3, 1.4, 1.3], "600 K": [1.3, 1.3, 1.3, 1.3], "900 K": [1.4, 1.4, 1.4, 1.4]}, "highest_power_factor_over_relaxation_time_1e10_W_per_m_K2_s": {"300 K": 13, "600 K": 32, "900 K": 47}, "doping_at_that_power_factor_per_cm3": {"300 K": 2e+20, "600 K": 3e+20, "900 K": 6e+20}, "seebeck_coefficient_at_that_power_factor_microvolt_per_K": {"300 K": 126, "600 K": 150, "900 K": 147}, "gap_of_these_bands_eV": 0.26}, "structure": {"cell": {"a": 6.234, "b": 6.208, "c": 6.264, "beta": 111.93}, "sites": [["Rh", "4e", 0.2024, 0.0128, 0.1945], ["Sn", "4e", 0.3516, 0.6319, 0.1272], ["S", "4e", 0.1499, 0.1313, 0.8186]], "relaxed_in": "r²SCAN", "starting_structure": "a calculated one from the Alexandria database"}, "ground_state": {"method": "r²SCAN", "program": "dft", "energy_above_hull_meV_per_atom": 0, "magnetic_order": "none"}, "notes_on_the_results": {"notes": ["The undoped crystal's own electrons and holes change the coefficient by 10 μV/K or more up to 10¹⁸ per cm³ at 300 K, up to 10¹⁹ at 600 K and up to 10²⁰ at 900 K, and the second set's often at heavier doping and lower temperature too. Those values hang on the gap, and on giving electrons and holes the same relaxation time. r²SCAN usually makes a gap too narrow. HSE06 gives these bands a gap of 0.53 eV.", "The bands have a gap of 0.26 eV, against a gap of 0.25 eV without spin–orbit coupling.", "Within 0.3 eV of their top, the valence bands have maxima at a point near k = (0.33, 0, 0.24) (2 valleys), at the zone-boundary point k = (0.5, 0.5, −0.5) (one valley) and at the zone-boundary point k = (0.5, 0.5, −0.5) (one valley, 0.07 eV lower). Here k is in the reciprocal axes of the conventional cell. Valleys with a barrier of under 15 meV between them count as one.", "The remaining notes are on the crystal's structure and ground state.", "In r²SCAN, a gap as narrow as this crystal's is often half the real one, or less."]}, "run_times": {"this_property": ["r²SCAN+SOC single point with band energies, 4 runs (12 atoms, 90 k-points): from 33 s (bands at 60 k-points) to 53 s (bands at 175 k-points) on 16 vCPUs (AMD EPYC), summing to 2.9 min.", "BoltzTraP2, band interpolation and Boltzmann transport (12 atoms, 9 bands, 454 irreducible k-points): 6 s on 4 vCPUs (Intel Xeon).", "BoltzTraP2, band interpolation and search for valleys (12 atoms, 9 bands, 454 irreducible k-points): 4 s on 4 vCPUs (Intel Xeon).", "Together these used 47 vCPU-minutes."]}}